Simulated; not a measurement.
{"formula": "Ce2AuP2O", "space_group": "P-1", "property": "phonon spectrum", "method": {"name": "harmonic phonons by finite displacements in r²SCAN", "program": "The DFT code for the forces and phonopy 4.13 for the interpolation, with our own scripts for the force constants and sums", "known_error": "Our tests against measurement had no spectrum whose electrons changed their state."}, "notes": ["Wavevectors q are in the reciprocal axes of the conventional cell.", "The values leave out spin–orbit coupling.", "The remaining notes are on the crystal's structure and ground state.", "r²SCAN leaves the 4f electron of trivalent Ce at the Fermi level, which can make an insulator a metal. A partly filled 4f shell has several states in r²SCAN, and a calculation can end in one that is up to 0.1 eV per atom above the lowest.", "Beside the open 4f shell of trivalent Ce, Eu or Yb, the gap in r²SCAN usually opens at the 4f levels, and was 4 to 8 times too narrow in our tests on five oxides.", "r²SCAN can choose the wrong magnetic order, or give one to a crystal that really has none."], "caution": "Some of these results are doubtful; see the notes after them.", "structure": {"cell": {"a": 4.242, "b": 7.897, "c": 7.942, "alpha": 77.72, "beta": 75.15, "gamma": 75.28}, "sites": [["Ce", "2i", 0.1356, 0.1863, 0.0464], ["Ce", "2i", 0.1827, 0.7654, 0.3848], ["Au", "2i", 0.404, 0.3724, 0.2949], ["P", "2i", 0.1519, 0.4745, 0.7332], ["P", "2i", 0.4265, 0.954, 0.6429], ["O", "2i", 0.274, 0.8718, 0.0764]], "relaxed_in": "r²SCAN", "starting_structure": "a measured one from the Crystallography Open Database"}, "values": {"has_imaginary_modes": null, "highest_frequency_cm-1": null, "mean_frequency_cm-1": null, "zero_point_energy_meV_per_atom": null, "vibrational_entropy_J_per_K_mol_atoms": null, "isochoric_heat_capacity_J_per_K_mol_atoms": null}, "ground_state": {"method": "r²SCAN", "program": "dft", "energy_above_hull_meV_per_atom": 0, "magnetic_order": "ferromagnetic", "kind_of_order_is_decided_in_this_method": false}, "notes_on_the_results": {"notes": ["The spectrum isn't settled, since shifts of the atoms by about 0.003 Å changed the energy or the moments by more than harmonic forces allow.", "So the following numbers, which the forces give all the same, don't count as values. They may be far off, and show neither that the crystal is stable nor that it would distort. They were found by frozen waves at 8 distinct wavevectors, interpolated by phonopy from a superlattice that is at least 8 Å across. The lowest mode is 76i cm⁻¹ at q = (0, 0, 1/2).", "At Γ the optical modes are at 49, 60, 61, 66, 75, 76, 87, 95, 96, 102, 114, 116, 124, 136, 141, 159, 177, 178, 183, 192, 233, 244, 289, 293, 299, 316, 321, 329, 332, 344, 347, 358 and 439 cm⁻¹. The whole spectrum's top is 449 cm⁻¹.", "On the zone's boundary, where a wave doubles the cell, the lowest mode at each point is 76i cm⁻¹ at q = (0, 0, 1/2), 66i cm⁻¹ at q = (0, 1/2, 0), 27 cm⁻¹ at q = (0, 1/2, 1/2), 56 cm⁻¹ at q = (1/2, 1/2, 1/2), 58 cm⁻¹ at q = (1/2, 1/2, 0), 58 cm⁻¹ at q = (1/2, 0, 1/2) and 60 cm⁻¹ at q = (1/2, 0, 0).", "With every imaginary mode, which is 0.6% of all, taken as a real one of the same size, the sums over the zone give a mean frequency of 188 cm⁻¹, a zero-point energy of 35.0 meV per atom, and at 298 K an entropy of 33.7 and a heat capacity of 22.8 J/(K·mol of atoms). The lowest gap in the spectrum runs from 211 to 233 cm⁻¹.", "The remaining notes are on the crystal's structure and ground state.", "The crystal's relaxation began in space group C2/m with 12 atoms in the primitive cell, and didn't keep that symmetry.", "The magnetic order is undecided, since an order that lay near or below parallel spins in rougher runs has no final run on this structure."]}, "run_times": {"this_property": ["r²SCAN single point, 37 runs (12 atoms, 320 k-points, spin-polarised): 30 to 62 min each on 16 vCPUs (AMD EPYC), summing to 27 h.", "r²SCAN single point, 126 runs (24 atoms, 160 k-points, spin-polarised): 37 min to 2.8 h each on 32 vCPUs, summing to 190 h.", "r²SCAN single point, with its SCF unconverged, 259 runs (spin-polarised): from 9.5 min (12 atoms, 320 k-points) to 67 min (24 atoms, 160 k-points) on 16 vCPUs, summing to 166 h.", "r²SCAN single point, stopped by an error, 2 runs (12 atoms, 320 k-points, spin-polarised): 50 to 52 min each on 16 vCPUs (AMD EPYC).", "phonopy, phonon spectrum and thermal properties from given force constants (12 atoms): 3 s on 4 vCPUs (AMD EPYC).", "Together these used 9198 vCPU-hours."]}}